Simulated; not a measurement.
{"formula": "SmPd2Ge", "space_group": "Pnma", "property": "Bader charges", "method": {"name": "r²SCAN, with Bader's analysis of the density", "program": "our DFT code", "known_error": "In our tests on ten compounds of lanthanides with 4f in the core, our DFT code's charge on the lanthanide was 0.03 to 0.08 e higher than VASP's, and no other element's differed by more."}, "notes": ["A Bader charge is not an oxidation state: in a salt it's usually smaller, and in an alloy it also counts how the atoms share the space.", "Our own script averages the atoms' charges, and gives any maximum of the density on a bond between two like atoms of a non-metal or metalloid to those atoms.", "Electrons between the atoms, as in an electride, count as an atom's unless the density has a maximum there.", "The remaining notes are on the crystal's structure and ground state.", "Sm is calculated as trivalent, with its 4f electrons held in the core, so their moment and levels are left out. Its PAW file is pslibrary's, regenerated with an added f projector that was set by agreement with VASP."], "values": {"mean_charges_e": {"Sm": 1.62, "Pd": -0.72, "Ge": -0.17}, "mean_basin_volumes_Å3": {"Sm": 18.1, "Pd": 20.1, "Ge": 16.7}}, "structure": {"cell": {"a": 7.531, "b": 7.036, "c": 5.66}, "sites": [["Sm", "4c", 0.0318, 0.25, 0.1486], ["Pd", "8d", 0.1788, 0.0519, 0.5885], ["Ge", "4c", 0.3784, 0.25, 0.8508]], "relaxed_in": "r²SCAN", "starting_structure": "a calculated one from the Materials Project"}, "ground_state": {"method": "r²SCAN", "program": "our DFT code", "energy_above_hull_meV_per_atom": 0, "magnetic_order_without_4f_moments": "none"}, "run_times": {"this_property": ["Our DFT code, r²SCAN single point with Bader charges (16 atoms, 300 k-points): 26 s on 16 vCPUs (AMD EPYC)."]}}